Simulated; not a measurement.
{"step": "cyclo[CCHCHCHCHCH]* → cyclo[CCCHCHCHCH]* + H*", "face": "Ti₅Si₃(0001)", "about": "Part of a network of reactions for the thermal atomic layer deposition of Ti5Si3 on itself. The slab was cut from the crystal at rev-vdW-DF2's lattice (a = 7.444, c = 5.105 Å), and is 7.7 Å thick, with its lowest 53% of atoms held and Si and Ti outermost. In rev-vdW-DF2 it had the lowest surface energy of 13 endings of 3 low-index faces that aren't polar, each in its smallest cell, at chemical potentials midway between those of the film's equilibria with its two neighbouring solids. It's a magnet in rev-vdW-DF2, with up to 0.3 μB on an atom, and the learned potentials that proposed its structures take no spin. In rev-vdW-DF2's tests of this slab with Cl, CO and an adatom, a finer k-mesh than the energies' moved an energy of adsorption by up to 0.005 eV (0.2%), and more held layers by 0.08 eV (3.8%), where the percentages are of those energies' mean size. The moments lie in the slab's held underside, and the calculated crystal has none. They vary by a few μB a cell with the method and the k-mesh, at little cost in energy. r²SCAN+rVV10 would make the clean slab a stronger magnet, and 10 meV an atom lower than without spin, but that state isn't used.", "method": "Plane-wave PAW DFT in our DFT code. rev-vdW-DF2 made the structures and vibrations, from starts that learned potentials proposed, and r²SCAN+rVV10, optB88-vdW and RPBE are single points on those structures. optB88-vdW is close kin to rev-vdW-DF2, so their agreement shows little, and RPBE has no dispersion, so it binds large fragments too weakly. A star marks what is adsorbed. Each fragment is alone in its cell on a clean face, where a film that grows is crowded and rough. Energies are electronic, with no zero-point energy unless they say so. The slab is Ti54Si36, with its lowest 48 atoms held, in a cell of 1.44 nm² by 25 Å, with a dipole correction. Its k-mesh is 2×2 shifted for structures and 3×3 shifted for energies, which are extrapolated from a Gaussian smearing of 0.2 eV. Each energy had a search for lower electronic states. rev-vdW-DF2's also tested for a magnet, and the other methods have spin only where it found one. Wavenumbers are with the slab held still, so by the reduced mass the stretch of a bond to one of its atoms is too low, by up to about half where that atom is much the lighter. Reactants and products are each at their lowest found, and apart, from runs that aren't among those timed here. Atoms count as bonded within 1.22 times the sum of their covalent radii plus 0.1 Å, and hollows of different stacking aren't told apart.", "search": "The learned potential PET-MAD began 18 scans and 40 guesses with the bonds half made, and refined the lowest, which it also tried at 24 other places. Another learned potential climbed from 32 copies of the lowest tops. DFT tried 1 of the lowest paths, and a lower one may exist. Moves between sites and conformers are taken to be faster than the step. One calculator jumped between all these structures, which is the likely cause of any warning on its trajectory's energy.", "known_errors": ["Against 15 barriers of small molecules on Ru, Rh, Ir and NiAl, derived from measurements (three are those of functionals that match molecular beams, one of them RPBE), the mean absolute error was 0.41 eV (46% of the mean size) in rev-vdW-DF2, 0.50 (55%) in r²SCAN+rVV10, 0.35 (39%) in optB88-vdW and 0.16 (18%) in RPBE. On average rev-vdW-DF2 put the 7 from the gas 0.56 eV (77%) too low, the 5 splittings on the surface 0.29 eV (31%) too low and the 3 recombinations 0.28 eV (22%) too high. In rev-vdW-DF2, 29 differences between them of over 0.2 eV (0.87 on average) were 58% off, and 86% had the right sign. So rev-vdW-DF2 missed our pass mark (0.2 eV and 25%, with differences under 50% off and 85% right in sign). RPBE met it. Trends between faces are barely tested. No measured case had a halogen, a precursor or a large ligand, or was on Mo or a silicide.", "A random 162 steps were searched again on PET-MAD alone, about three times as hard and from another seed. In rev-vdW-DF2 its top was over 0.1 eV lower (about 14% of a typical barrier) in 24, and that much higher in 11. Only 10 of the lower ones were converged saddles that lead to the products, and those were at most 0.5 eV lower.", "As a test of the program alone, VASP made r²SCAN+rVV10 single points on the same structures for 1099 steps of smaller fragments without spin. Its barriers differed from our DFT code's by a mean 0.004 eV (0.6% of their mean size), and by at most 0.03."], "outcome": "The top is a saddle that was converged on DFT's forces, with a negative curvature along its mode. DFT relaxations from its two sides gave the structures before and after it. Those could stop at 0.05 eV/Å, so either may be a shelf and no true minimum.", "top_above_the_reactants_eV": {"rev-vdW-DF2": 0.59, "r²SCAN+rVV10": 0.62, "optB88-vdW": 0.65, "RPBE": 0.7, "range": "0.11 eV, 17% of their mean size (0.06 eV without RPBE)"}, "reaction_energy_eV": {"rev-vdW-DF2": -1.45, "r²SCAN+rVV10": -1.6, "optB88-vdW": -1.55, "RPBE": -1.7, "range": "0.25 eV, 16% of their mean size (0.15 eV without RPBE)", "signs": "agree"}, "rates": {"about": "By transition-state theory, at kT/h over the highest in free energy of the top and the two sides, with no tunnelling, diffusion or count of equivalent paths. Where two fragments meet, a constant is per site, and is to be multiplied by both coverages. The adsorbate's atoms vibrate harmonically on a rigid slab, with imaginary modes and those under 50 cm⁻¹ raised to that, which understates the entropy of what is loosely bound.", "°C": [200, 300, 400], "forward": {"rev-vdW-DF2_zero_point_change_to_the_top_eV": -0.15, "rev-vdW-DF2_prefactor_over_the_top_at_300_°C_per_s": "8.8e+12", "log10_rate_constant_per_s": {"rev-vdW-DF2": [8.2, 9.1, 9.7], "r²SCAN+rVV10": [7.9, 8.8, 9.5], "optB88-vdW": [7.6, 8.6, 9.3], "RPBE": [7.0, 8.1, 8.9], "range": [1.2, 1.0, 0.8], "range_without_RPBE": [0.6, 0.5, 0.4]}}, "backward": {"rev-vdW-DF2_zero_point_change_to_the_top_eV": -0.07, "rev-vdW-DF2_prefactor_over_the_top_at_300_°C_per_s": "2.4e+12", "log10_rate_constant_per_s": {"rev-vdW-DF2": [-8.6, -4.9, -2.3], "r²SCAN+rVV10": [-10.5, -6.5, -3.6], "optB88-vdW": [-10.4, -6.4, -3.5], "RPBE": [-12.6, -8.2, -5.1], "range": [4.0, 3.3, 2.8], "range_without_RPBE": [1.9, 1.6, 1.3]}}}, "in_rev-vdW-DF2": {"apart": {"cyclo[CCHCHCHCHCH]*": "C to 3 Ti; C to 2 Ti (×2); C to 1 Ti (×3)", "cyclo[CCCHCHCHCH]*": "C to 3 Ti; C to 1 Si and 2 Ti; C to 1 Ti", "H*": "H to 3 Ti"}, "along_the_path": {"before": {"eV_against_the_top_on_the_structures_mesh": -0.22, "parting_C10–H11_Å": 1.14, "bonded": "C to 1 Si and 2 Ti; C to 1 Ti (×3); C to 2 Ti; C to 3 Ti; H to 1 Ti"}, "top": {"eV_against_the_top_on_the_structures_mesh": 0.0, "parting_C10–H11_Å": 1.47, "bonded": "C to 1 Si and 2 Ti; C to 1 Ti (×3); C to 2 Ti; C to 3 Ti; H to 2 Ti"}, "after": {"eV_against_the_top_on_the_structures_mesh": -0.22, "parting_C10–H11_Å": 2.1, "bonded": "C to 1 Si and 2 Ti; C to 1 Ti (×3); C to 2 Ti; C to 3 Ti; H to 1 Si and 1 Ti"}}, "at_the_top": {"bonds_to_the_slab_Å": {"C1–Si(s)": [2.03], "C1–Ti(s)": [2.2, 2.25], "C2–Ti(s)": [2.42], "C4–Ti(s)": [2.45], "C6–Ti(s)": [2.43], "C8–Ti(s)": [2.41, 2.43], "C10–Ti(s)": [2.13, 2.22, 2.33], "H11–Ti(s)": [1.92, 2.14]}, "own_bonds_Å": {"C1–C2": 1.43, "C2–C4": 1.41, "C4–C6": 1.41, "C6–C8": 1.43, "C1–C10": 1.44, "C8–C10": 1.42}, "bader_charge_e": "not given, as its basins were doubtful", "work_function_eV": {"clean": 4.54, "with_it": 4.17}, "d_band_centre_of_the_bonded_atoms_when_clean_eV": 0.95, "moment_of_the_cell_μB": {"clean": 2.07, "with_it": 1.78}, "largest_move_of_a_slab_atom_Å": 0.4, "wavenumbers_cm-1": "942i 139 161 183 261 281 341 442 468 568 601 615 737 769 797 821 892 928 965 994 1043 1135 1154 1227 1322 1341 1360 1422 1450 2880 3074 3100 3112", "structure_Å": "C1 0.00 0.00 1.34; C2 -0.06 -1.18 2.14; H3 0.84 -1.79 2.29; C4 -1.31 -1.68 2.56; H5 -1.37 -2.67 3.02; C6 -2.48 -0.93 2.39; H7 -3.44 -1.33 2.71; C8 -2.41 0.37 1.81; H9 -3.28 1.05 1.90; C10 -1.19 0.80 1.22; H11 -1.23 2.25 1.01; Ti(s) -1.48 -1.14 0.18; Ti(s) 0.20 1.68 -0.14; Si(s) 1.18 -0.67 -0.17; Ti(s) -2.79 1.56 -0.28"}}, "doubts": ["Some of these results are doubtful; see the notes after them."], "notes_on_the_results": {"doubts": ["cyclo[CCHCHCHCHCH]* has no spin in r²SCAN+rVV10, which would make the slab a stronger magnet. Its energy includes rev-vdW-DF2's change with spin less the clean slab's, of -0.02 eV.", "cyclo[CCHCHCHCHCH]* had the program's warning on its electronic state: unconfirmed state.", "cyclo[CCCHCHCHCH]* has no spin in r²SCAN+rVV10, which would make the slab a stronger magnet. Its energy includes rev-vdW-DF2's change with spin less the clean slab's, of -0.01 eV.", "cyclo[CCCHCHCHCH]* had the program's warning on its electronic state: unconfirmed state.", "H* has no spin in r²SCAN+rVV10, which would make the slab a stronger magnet. Its energy includes rev-vdW-DF2's change with spin less the clean slab's, of -0.03 eV.", "H* had the program's warning on its electronic state: changed order, unconfirmed state.", "The top has no spin in r²SCAN+rVV10, which would make the slab a stronger magnet. Its energy includes rev-vdW-DF2's change with spin less the clean slab's, of -0.02 eV.", "The top had the program's warning on its electronic state: unconfirmed state."]}, "run_times": ["a search for a fragment's poses with the learned potential PET-MAD (101 atoms): 1,121 s on 16 vCPUs (AMD EPYC).", "a search for a step's saddles with the learned potential PET-MAD (101 atoms): 538 s on 16 vCPUs (AMD EPYC).", "rev-vdW-DF2 search for a saddle and its ends in our DFT code, with the learned potential PET-MAD choosing the steps, 2 runs (101 atoms): 953 to 1,073 s each on 16 vCPUs (AMD EPYC, Intel Xeon).", "rev-vdW-DF2 relaxation of a slab in our DFT code (90 atoms): 360 s on 16 vCPUs (AMD EPYC).", "rev-vdW-DF2 single point on a slab in our DFT code, with a search for lower electronic states, 4 runs (90 to 101 atoms): 38 to 9,352 s each on 16 vCPUs (AMD EPYC, Intel Xeon).", "r²SCAN+rVV10 single point on a slab in our DFT code, with a search for lower electronic states, 2 runs (90 to 101 atoms): 334 to 469 s each on 16 vCPUs (AMD EPYC, Intel Xeon).", "optB88-vdW single point on a slab in our DFT code, with a search for lower electronic states (90 atoms): 889 s on 16 vCPUs (AMD EPYC).", "RPBE single point on a slab in our DFT code, with a search for lower electronic states (90 atoms): 1,175 s on 16 vCPUs (AMD EPYC).", "searches for saddles and their ends with a learned potential, and not DFT (101 atoms): 20 s on one shared H100.", "rev-vdW-DF2 single point on a slab in our DFT code, with a search for lower electronic states (101 atoms): 2,807 s on 32 vCPUs (Intel Xeon).", "optB88-vdW single point on a slab in our DFT code, with a search for lower electronic states (101 atoms): 725 s on 32 vCPUs (AMD EPYC).", "RPBE single point on a slab in our DFT code, with a search for lower electronic states (101 atoms): 562 s on 32 vCPUs (AMD EPYC).", "rev-vdW-DF2 force constants of an adsorbate by finite differences in our DFT code, 2 runs (101 atoms): 940 to 1,999 s each on 16 vCPUs (AMD EPYC)."]}